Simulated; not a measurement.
{"formula": "Cs2ReCl4F2", "space_group": "C2/m", "property": "band gap", "method": {"name": "HSE06, without phonons or spin–orbit coupling", "program": "dft", "known_error": "In our one test on a magnet of a 4d or 5d metal HSE06's gap was about 2 eV wider than the measured one, and in 44 magnetic insulators of 3d metals it missed by 0.7 eV on average."}, "notes": ["Whether the gap is direct is judged in the zone of the magnetic cell, which is twice as large as the crystal's primitive cell and folds its bands.", "Excitations within a partly filled d shell can absorb light far below this gap.", "Spin–orbit coupling, which is left out, may change this gap.", "The remaining notes are on the crystal's structure and ground state.", "The magnetic orders were compared without spin–orbit coupling, which is strong on Re, and can change which is lowest.", "r²SCAN+rVV10 can choose the wrong magnetic order, or give one to a crystal that really has none."], "structure": {"cell": {"a": 11.76, "b": 6.96, "c": 5.817, "beta": 100.93}, "sites": [["Cs", "4i", 0.3287, 0, 0.6682], ["Re", "2a", 0, 0, 0], ["Cl", "8j", 0.0899, 0.2405, 0.8095], ["F", "4i", 0.1347, 0, 0.2562]], "relaxed_in": "r²SCAN+rVV10", "starting_structure": "a calculated one, made by putting other elements into a structure from the Materials Project or the Crystallography Open Database and relaxing it with the learned potential PET-OMat"}, "values": {"band_gap_eV": 3.0, "gap_type": "direct", "least_direct_gap_eV": 3.0, "band_gap_with_spin_orbit_eV": null}, "ground_state": {"method": "r²SCAN+rVV10", "program": "dft", "energy_above_hull_meV_per_atom": 42, "band_gap_eV": 1.77, "band_gap_with_spin_orbit_eV": 1.63, "magnetic_order": "antiferromagnetic"}, "notes_on_the_results": {"notes": ["HSE06 with spin–orbit coupling isn't set up here for magnets. The change that the coupling makes in r²SCAN+rVV10 would leave a gap of 2.86 eV, but what it does to this partly filled shell there needn't hold in HSE06."]}, "run_times": {"this_property": ["HSE06 single point with band energies (18 atoms, 18 k-points, bands at 6 k-points, spin-polarised): 39 s on 16 vCPUs (Intel Xeon)."]}}